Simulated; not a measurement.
{"formula": "La3Ru2Zn", "space_group": "P4/mmm", "property": "Mössbauer parameters", "of": {"nucleus": "99Ru"}, "method": {"name": "r²SCAN", "program": "dft", "known_error": "In our tests its isomer shifts missed 11 measured ones by 0.06 mm/s on average, of a range of 1.9."}, "notes": ["The parameters are for atoms at rest. Velocities are for the γ ray of 89.4 keV. The coupling is eQVzz, for the excited level's tabulated quadrupole moment Q of +231 mb (Stone, IAEA, INDC(NDS)-0833, 2021).", "The isomer shift is against Ru metal, from the density at the nucleus by a straight line that is fitted to the measured shifts of 11 sites. Four of those are complex ions, which we calculated in salts of our own choice. We haven't compared this nucleus's calculated couplings with measured ones."], "structure": {"cell": {"a": 3.563, "c": 11.278}, "sites": [["La", "1a", 0, 0, 0], ["La", "2g", 0, 0, 0.314], ["Ru", "2h", 0.5, 0.5, 0.1655], ["Zn", "1d", 0.5, 0.5, 0.5]], "relaxed_in": "r²SCAN", "starting_structure": "a calculated one from the Alexandria database"}, "values": {"sites": {"Ru": {"isomer_shift_mm_per_s": -0.07, "quadrupole_coupling_mm_per_s": 0.05, "Vzz_1e21_V_per_m2": 0.71, "asymmetry": 0, "Vzz_axis": "along c"}}}, "ground_state": {"method": "r²SCAN", "program": "dft", "energy_above_hull_meV_per_atom": 182, "magnetic_order": "none"}, "notes_on_the_results": {"notes": ["By Löwdin's projections, Ru's d orbitals hold 7.48 electrons, and dxy + dx²−y² − (dxz + dyz)/2 − dz² is −0.06, with z along the axis of Vzz. These counts move charge from anions to cations, so they compare only between sites with like neighbours, and to about 0.03 electron. A positive imbalance makes Vzz more positive, but uneven p orbitals, which aren't counted, often outweigh it."]}, "run_times": {"this_property": ["r²SCAN single point with electric field gradients (6 atoms, 2,560 k-points): 7 s on 16 vCPUs (AMD EPYC).", "r²SCAN single point with electric field gradients (6 atoms, 1,296 k-points): 46 s on 4 vCPUs (Intel Xeon).", "r²SCAN single point (6 atoms, 588 k-points): 12 s on 4 vCPUs (AMD EPYC).", "Together these used 5.7 vCPU-minutes."]}}